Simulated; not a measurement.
{"formula": "RbNdHgTe3", "space_group": "Cmcm", "property": "relaxed structure and formation energy", "method": {"name": "r²SCAN+rVV10", "program": "our DFT code"}, "notes": ["A learned potential took the relaxation's first steps, and DFT finished it. No distortion of lower symmetry was looked for, except any that an order of spins or orbitals brings, so the crystal may be unstable against one.", "The values with spin–orbit coupling rest on a further run, with no atom moved. All the others leave it out.", "The hull is built from a list of measured and predicted phases of these elements, in the same method. Most of those were relaxed by a learned potential and then loosely by DFT, which in a few left the potential's cell as it was.", "A label such as Te1 counts that element's sites, in the structure's order.", "Our list of phases has no other structure of this formula, so none was compared.", "Nd is calculated as trivalent, with its 4f electrons held in the core, so their moment and levels are left out. Its PAW file is pslibrary's, regenerated with an added f projector that was set by agreement with VASP.", "Holding 4f in the core leaves false steps in formation energy from one lanthanide to the next. The energy above the hull mostly cancels these steps. A frozen 4f shell overstates the lanthanides' contraction. In our r²SCAN tests against measured cells, insulators' volumes were typically 2% too large with Pr or Nd and 1 to 2% too small with Dy to Tm, against 0.5% too large with Y, La or Lu.", "The gap in r²SCAN+rVV10 is typically 20 to 30% too narrow, by our tests.", "With spin–orbit coupling a gap in r²SCAN+rVV10 is usually too narrow, so it needn't be nearer the real one than the gap without.", "Its values with spin–orbit coupling are our DFT code's without it, plus the changes that VASP finds in r²SCAN, since our DFT code can't add it with our PAW files that hold 4f electrons in the core."], "structure": {"cell": {"a": 4.549, "b": 15.953, "c": 11.922}, "sites": [["Rb", "4c", 0, 0.2472, 0.25], ["Nd", "4a", 0, 0, 0], ["Hg", "4c", 0, 0.5407, 0.25], ["Te", "4c", 0, 0.9266, 0.25], ["Te", "8f", 0, 0.3651, 0.5518]], "relaxed_in": "r²SCAN+rVV10", "before_relaxation": {"source": "a calculated one, made by putting other elements into a structure from the Materials Project or the Crystallography Open Database and relaxing it with the learned potential PET-OMat", "space_group": "Cmcm", "cell": {"a": 4.614, "b": 16.856, "c": 11.951}, "sites": [["Rb", "4c", 0, 0.2445, 0.25], ["Nd", "4a", 0, 0, 0], ["Hg", "4c", 0, 0.5366, 0.25], ["Te", "4c", 0, 0.9273, 0.25], ["Te", "8f", 0, 0.3724, 0.5511]]}}, "values": {"formation_energy_eV_per_atom": -1.179, "energy_above_hull_meV_per_atom": 0, "band_gap_eV": 1.21, "gap_is_direct": true, "least_direct_gap_eV": 1.21, "density_g_per_cm3": 6.24, "volume_Å3_per_atom": 36.05, "magnetic_order_without_4f_moments": "none", "formation_energy_with_spin_orbit_eV_per_atom": -1.173, "band_gap_with_spin_orbit_eV": 0.99, "least_direct_gap_with_spin_orbit_eV": 0.99, "dimensions_of_bonding": 3, "is_polar": false, "nearest_neighbours_Å": {"Hg–Te": 2.8, "Nd–Te": 3.19, "Rb–Te": 3.66}, "neighbours": {"Rb": "8 Te (2 at 3.66, 4 at 3.74 and 2 at 4.06 Å) and 2 Hg at 4.00 Å", "Nd": "6 Te (4 at 3.19 and 2 at 3.20 Å) [NdTe₆ octahedron, angles 86 to 94°]", "Hg": "4 Te (2 at 2.80 and 2 at 2.91 Å) [HgTe₄ tetrahedron, angles 103 to 115°]", "Te1": "2 Hg at 2.91 Å, 2 Nd at 3.20 Å and 2 Rb at 3.66 Å", "Te2": "1 Hg at 2.80 Å, 2 Nd at 3.19 Å and 3 Rb (2 at 3.74 and 1 at 4.06 Å)"}, "shortest_distances_of_other_pairs_Å": {"Nd–Hg": 3.8}, "lowest_mixture_of_other_formulas": [{"formula": "RbNdTe2", "space_group": "R-3m", "share_of_atoms": 0.667, "formation_energy_eV_per_atom": -1.672, "structure_is_from": "the Materials Project"}, {"formula": "HgTe", "space_group": "F-43m", "share_of_atoms": 0.333, "formation_energy_eV_per_atom": -0.161, "structure_is_from": "the Materials Project"}], "energy_above_that_mixture_meV_per_atom": -11}, "notes_on_the_results": {"notes": ["Through its 6 Te, Nd shares edges with 2 Nd and 4 Hg, and corners with 2 Nd (Nd–Te–Nd 137°). Through its 4 Te, Hg shares edges with 4 Nd, and corners with 2 Hg (Hg–Te–Hg 103°). That count leaves out Rb.", "The formation energy is relative to bcc Rb, double hcp Nd, solid Hg and trigonal Te.", "No moments survive from a start with parallel spins.", "The band gap is direct, at Γ.", "In VASP's r²SCAN, the gap with spin–orbit coupling is 1.01 eV, against 1.23 eV without it. Its band edges weren't searched for again with spin–orbit coupling, so its gap with that may be too wide."], "on_the_method": {"known_error": "On compounds with a large volume per atom in our tests, it missed measured formation enthalpies by 0.06 eV per atom and volumes by 1.7% on average. Its competing phases and elements may have used any of our builds. Put on one zero, their energies agreed within 0.13 meV per atom in nine of ten, but about one magnetic run in fifty ended in another state."}}, "run_times": {"relaxation_and_ground_state": ["The learned potential PET-OMat, first guess at the structure, which DFT may not use (12 atoms): 6 s on 4 vCPUs (AMD EPYC).", "Our DFT code, r²SCAN+rVV10 single point (12 atoms, 24 k-points, spin-polarised): 38 s on 4 vCPUs (Intel Xeon).", "Our DFT code, r²SCAN+rVV10 relaxation, 2 runs (12 atoms): 7 s (96 k-points, 2 steps) and 17 s (24 k-points, 8 steps) on 16 vCPUs.", "Our DFT code, r²SCAN+rVV10 single point with band energies (12 atoms, 24 k-points, bands at 49 k-points): 7 s on 16 vCPUs (AMD EPYC).", "Our DFT code, r²SCAN+rVV10 single point with band energies (12 atoms, 24 k-points, bands at 4 k-points): 19 s on 4 vCPUs (Intel Xeon)."]}}